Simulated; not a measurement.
{"formula": "Fr4NpO5", "space_group": "I4", "property": "magnetic ground state among collinear orders", "method": {"name": "r²SCAN+U (U = 1 eV on Np)", "program": "dft", "known_error": "Our tests don't give its error for the magnetic order of a compound of Np or Pu, and it can choose the wrong order, or give one to a crystal that really has none."}, "notes": ["The moments are spins alone, and a site's is that within a sphere whose radius is about 0.4 of its atom's shortest bond.", "A label such as O2 counts that element's sites, in the structure's order.", "The values with spin–orbit coupling rest on a further run, with no atom moved and the spins started along c. All the others leave it out. A small change in an actinide's spin doesn't show that the coupling matters little.", "Nearly all the compounds of Fr from which the hull is built are copies of like elements' compounds, so a missing competing phase is likelier than usual.", "The moments on neptunium are the spins alone, without the orbital moment, which opposes the spin and is usually as large or larger. The real moments on neptunium, and their order, may be quite different, or they may vanish.", "With spin–orbit coupling a gap in r²SCAN+U is usually too narrow, so it needn't be nearer the real one than the gap without."], "caution": "Some of these results are doubtful; see the notes after them.", "structure": {"cell": {"a": 9.281, "c": 5.976}, "sites": [["Fr", "8c", 0.0991, 0.2987, 0], ["Np", "2a", 0, 0, 0.4764], ["O", "2a", 0, 0, 0.1273], ["O", "8c", 0.0731, 0.2024, 0.4964]], "relaxed_in": "r²SCAN+U (U = 1 eV on Np)", "starting_structure": "a guess, made by putting other elements into another crystal's structure, with its cell estimated from like compounds, by learned potentials and a fit to DFT's volumes"}, "values": {"magnetic_order": "ferromagnetic", "kind_of_order_is_decided_in_this_method": false, "net_moment_μB_per_formula_unit": 1.0, "magnetisation_T": 0.045, "site_moments_μB": {"Np": 1.01, "O2": -0.06}, "with_spin_orbit": {"sizes_of_spin_moments_μB": {"Np": 0.92}, "net_spin_moment_μB_per_formula_unit": 0.94}, "without_it_on_the_same_k_points": {"sizes_of_spin_moments_μB": {"Np": 1.01}, "net_spin_moment_μB_per_formula_unit": 1.0}, "list_of_orders": [{"order": "spins opposed in all of the Np–Np pairs at 5.98 Å and half at 7.21 Å", "energy_meV_per_magnetic_atom": -0.3}, {"order": "spins opposed in none of the Np–Np pairs at 5.98 Å and all at 7.21 Å", "energy_meV_per_magnetic_atom": 0.0}, {"order": "spins opposed in none of the Np–Np pairs at 5.98 Å and half at 7.21 Å", "energy_meV_per_magnetic_atom": 0.0}, {"order": "parallel spins", "energy_meV_per_magnetic_atom": 0}]}, "ground_state": {"method": "r²SCAN+U", "program": "dft", "energy_above_hull_meV_per_atom": 0}, "notes_on_the_results": {"notes": ["By their coarse meshes of k-points, the list's energies can be several meV off.", "The lowest orders that were compared lie within 1 meV per magnetic atom of each other, so in this method the crystal would order only below about 10 K, if at all, unless other pairs of spins couple more strongly.", "The magnetic order is undecided, since the lowest states are too close to rank with confidence. One of them has opposed spins and no net moment, and the values are for another.", "No state is clearly lower than this one, of those found from five collinear starts. The list's distances and energies, per Np, are from rougher runs with fewer k-points, on the structure relaxed from parallel spins. With the full k-points, and relaxed only where that promised a gain, the best other state lies 0.3 meV per Np lower. That is so slight that parallel spins are shown by convention. The gap depends on the order: in r²SCAN+U and on the same k-points, another state, with opposed spins and no net moment, has a gap that is 0.14 eV wider. The list leaves out the state without moments, which lies at +905.", "The electrons with a U may settle in several states, and this is the lowest that a search found in this cell."]}}